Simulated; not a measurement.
{"formula": "La2ScAl3", "space_group": "R-3m", "property": "optical response and colour of a metal", "method": {"name": "r²SCAN", "program": "dft", "known_error": "In our tests on 21 metals, its reflectance near 633 nm missed the measured one by 4 percentage points in the median, but by 19 to 28 in copper, TiN and AuAl₂, and in an earlier test by 38 in VN."}, "notes": ["The spectrum is that of independent particles, without local fields or spin–orbit coupling. The free electrons' damping isn't calculated, but taken as 0.1 eV. The transitions between bands are smeared by 0.1 eV, and their lifetimes, which would smooth peaks and dips, are left out.", "A reflectance is a flat surface's at normal incidence, and the colour is that of its mirror reflection in daylight. They and ε are means over polarisations. The film is free-standing and has that mean ε, and the sunlight is AM1.5G. The sphere is far smaller than the wavelength, and a value for a range is a mean over photon energy.", "r²SCAN misplaces the f levels of La, so the transitions from or to them are unreliable.", "The lowest plasmon is taken as the first energy at which ε₁ rises through zero with an ε₂ under 2, or under 5 if that zero is sharp. The strongest peak of energy loss can lie far higher. Over 8 eV ε₁ often grazes zero, so the plasmon can be many eV wide, and another zero could have counted. Its energy hasn't been tested against measurement."], "structure": {"cell": {"a": 5.97, "c": 14.214}, "sites": [["La", "6c", 0, 0, 0.3757], ["Sc", "3a", 0, 0, 0], ["Al", "9d", 0.5, 0, 0.5]], "relaxed_in": "r²SCAN", "starting_structure": "a calculated one from the Alexandria database"}, "values": {"unscreened_plasma_energy_of_free_electrons_eV": 2.7, "least_unscreened_plasma_energy_over_polarisations_eV": 2.2, "polarisation_of_plasmon_and_onset": "across c", "lowest_plasmon_eV": 12.57, "interband_onset_eV": null, "reflectance_percent": {"450 nm": 60, "550 nm": 58, "633 nm": 62, "650 nm": 62}, "permittivity_at_633_nm": {"ε1": -6.2, "ε2": 22}, "interband_ε2": {"0.5 eV": 63, "0.75 eV": 71, "1 eV": 45, "1.25 eV": 37, "1.5 eV": 33, "2 eV": 21, "3 eV": 12, "5 eV": 8.2}, "plasmonic_quality_−ε1/ε2_at_633_nm": 0.28, "colour_CIELAB": {"L*": 81, "a*": 2, "b*": -1, "C*": 2}, "sunlight_absorbed_by_an_opaque_piece_percent": 37, "daylight_through_a_10_nm_film_percent": 22, "width_of_hyperbolic_range_eV": 0.0, "absorption_of_a_small_sphere_in_water_um2_per_um3": {"400 to 700 nm": 15, "700 to 1350 nm": 4.0}, "mean_interband_ε2_from_800_to_2500_nm": 50}, "ground_state": {"method": "r²SCAN", "program": "dft", "energy_above_hull_meV_per_atom": 7, "magnetic_order": "none"}, "notes_on_the_results": {"notes": ["The free electrons' plasma energy is 2.70 eV (2.9 across c and 2.2 along c). The plasmon is given for light polarised across c, where the crystal conducts best. That polarisation's ε₁ first rises through zero at 0.33 eV, but with an ε₂ of 116 that is too damped to count as a plasmon. The lowest zero that is sharp, or has little loss, is the plasmon at 12.57 eV.", "Up to 8 eV, the mean ε₂ of the transitions between bands has a local peak of 9.6 at 4.7 eV. For light polarised across c, the ε₂ of the transitions between bands is already over 1 at 0.3 eV, the lowest energy that is looked at, so no onset is given. A clear window, in which it stays under 1 just above the plasmon, is looked for only where the plasmon lies under 5 eV.", "At 633 nm, by axis, ε is −9.8 + 22i across c and 0.87 + 24i along c. Depending on the polarisation, it reflects 65% across c and 56% along c, a contrast of 9 points.", "Between 0.5 and 5 eV, a small sphere of it in water absorbs with its most prominent peak at 3.76 eV, where its cross-section for each volume is 67 μm² per μm³ and ε is −2.7 + 5.0i for the polarisation that absorbs most. The sphere's plasmon needs ε₁ near −3.5 and a small ε₂.", "From 0.77 eV to 2.41 eV, ε₁ is negative for one polarisation and positive for another, and that is the widest of several such stretches. But to count as hyperbolic it has to be larger in size than ε₂ in both, and no such range is 0.05 eV wide. Within that stretch it comes nearest at 1.00 eV, where ε is −15 + 53i across c and 15 + 32i along c."]}, "run_times": {"this_property": ["r²SCAN single point with independent-particle optics (6 atoms, 432 k-points, 71 empty bands, k·p interpolation between the k-points): 16 min on 4 vCPUs (AMD EPYC)."]}}